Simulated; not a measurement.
{"formula": "OsC4O4Cl2", "space_group": "C2/c", "property": "relaxed structure and formation energy", "method": {"name": "r²SCAN+rVV10", "program": "dft", "known_error": "On crystals of molecules or chains in our tests, it missed measured formation enthalpies by 0.07 eV per atom and volumes by 3% on average. Its competing phases and elements may have used any of our builds. Put on one zero, their energies agreed within 0.13 meV per atom in nine of ten, but about one magnetic run in fifty ended in another state."}, "notes": ["A learned potential took the relaxation's first steps, and DFT finished it. No distortion of lower symmetry was looked for, except any that an order of spins or orbitals brings, so the crystal may be unstable against one.", "The values with spin–orbit coupling rest on a further run, with no atom moved. All the others leave it out.", "The hull is built from a list of measured and predicted phases of these elements, in the same method. Most of those were relaxed by a learned potential and then loosely by DFT, which in a few left the potential's cell as it was.", "In our tests the cohesive energies of 22 transition metals missed by 0.4 eV per atom on average, and a compound carries its elements' errors in proportion.", "The cohesive energy is relative to free atoms, and not to free molecules.", "A label such as C1 counts that element's sites, in the structure's order.", "The formation energy is relative to hcp Os, graphite, O₂ molecules and Cl₂ molecules.", "Another structure of this formula may hold other molecules, as an isomer does, and then isn't a form of the same compound.", "In a crystal of molecules, the gap in r²SCAN+rVV10 was typically 35 to 45% narrower than by G₀W₀ in our tests."], "values": {"formation_energy_eV_per_atom": -0.832, "energy_above_hull_meV_per_atom": 98, "cohesive_energy_eV_per_atom": 5.69, "band_gap_eV": 3.26, "gap_is_direct": true, "least_direct_gap_eV": 3.26, "density_g_per_cm3": 3.28, "volume_Å3_per_atom": 17.17, "magnetic_order": "none", "formation_energy_with_spin_orbit_eV_per_atom": -0.827, "band_gap_with_spin_orbit_eV": 3.19, "least_direct_gap_with_spin_orbit_eV": 3.19, "dimensions_of_bonding": 0, "is_polar": false, "nearest_neighbours_Å": {"C–O": 1.13, "Os–C": 1.9, "Os–Cl": 2.44}, "neighbours": {"Os": "4 C (2 at 1.90 and 2 at 1.98 Å) and 2 Cl at 2.44 Å [OsC₄Cl₂ octahedron, angles 86 to 92°]", "C1": "1 O at 1.14 Å and 1 Os at 1.90 Å (O–C–Os 178°)", "C2": "1 O at 1.13 Å and 1 Os at 1.98 Å (O–C–Os 176°)", "O1": "1 C at 1.13 Å", "O2": "1 C at 1.14 Å", "Cl": "1 Os at 2.44 Å"}, "lowest_mixture_of_other_formulas": [{"formula": "OsC2O2Cl2", "space_group": "C2/c", "share_of_atoms": 0.636, "formation_energy_eV_per_atom": -0.869, "structure_is_from": "our own calculations"}, {"formula": "CO2", "space_group": "Pa-3", "share_of_atoms": 0.273, "formation_energy_eV_per_atom": -1.384, "structure_is_from": "the Materials Project"}, {"formula": "C", "share_of_atoms": 0.091}], "energy_above_that_mixture_meV_per_atom": 98}, "measured": ["Measured at an unlisted temperature: a = 6.633 Å, b = 10.240 Å, c = 11.702 Å and β = 96.45° (Inorganica Chimica Acta 359, 853, 2006; COD 1528576). The relaxed volume is 4.4% smaller. In the measured cell, the relaxed fractional coordinates put every atom within 0.10 Å of its measured place.", "Measured: volume 17.95 Å³/atom (diffraction)."], "structure": {"cell": {"a": 6.549, "b": 10.159, "c": 11.418, "beta": 96.11}, "sites": [["Os", "4e", 0, 0.0703, 0.25], ["C", "8f", 0.0919, 0.2024, 0.1499], ["C", "8f", 0.2257, 0.4339, 0.6587], ["O", "8f", 0.0646, 0.4335, 0.6124], ["O", "8f", 0.1426, 0.2844, 0.0918], ["Cl", "8f", 0.1297, 0.8972, 0.1302]], "relaxed_in": "r²SCAN+rVV10", "before_relaxation": {"source": "a measured one from the Crystallography Open Database", "space_group": "C2/c", "cell": {"a": 6.633, "b": 10.24, "c": 11.702, "beta": 96.45}, "sites": [["Os", "4e", 0, 0.068, 0.25], ["C", "8f", 0.0934, 0.1988, 0.1511], ["C", "8f", 0.2302, 0.4352, 0.6563], ["O", "8f", 0.0763, 0.4352, 0.6082], ["O", "8f", 0.144, 0.2783, 0.0931], ["Cl", "8f", 0.1286, 0.8981, 0.1336]]}}, "notes_on_the_results": {"notes": ["The strongest bonds, judged by their lengths, form separate OsC₄O₄Cl₂ groups, and the shortest contact between those is O–O at 2.74 Å.", "Another structure of this formula, a measured one (COD 1528577) in space group P4_2/mnm, lies 50 meV per atom above the crystal.", "No moments survive from a start with parallel spins.", "The band gap is direct, at Γ. The valence bands are as high at a point near k = (0.15, 0.34, 0.26), to within 0.01 eV. Here k is in the reciprocal axes of the conventional cell."]}, "run_times": {"relaxation_and_ground_state": ["The learned potential PET-MAD, first guess at the structure, which DFT may not use (22 atoms): 20 s on 4 vCPUs (Intel Xeon).", "r²SCAN+rVV10 single point (22 atoms, 24 k-points, spin-polarised): 27 s on 4 vCPUs (Intel Xeon Platinum 8488C).", "r²SCAN+rVV10 relaxation, 2 runs (22 atoms): 6 s (108 k-points, 2 steps) and 13 s (24 k-points, 9 steps) on 16 vCPUs (AMD EPYC).", "r²SCAN+rVV10 single point with band energies, 2 runs (22 atoms, 32 k-points): 9 s (bands at 32 k-points) and 11 s (bands at 81 k-points) on 16 vCPUs (AMD EPYC).", "r²SCAN+rVV10 single point with band energies (22 atoms, 32 k-points, bands at 17 k-points): 11 s on 4 vCPUs (AMD EPYC 9R45).", "r²SCAN+rVV10 single point (22 atoms, 18 k-points): 14 s on 4 vCPUs (Intel Xeon Platinum 8375C).", "r²SCAN+rVV10+SOC single point with band energies (22 atoms, 18 k-points, bands at 12 k-points): 19 s on 4 vCPUs (AMD EPYC 9R45).", "Together these used 16 vCPU-minutes."]}}